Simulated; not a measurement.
{"formula": "Ca2Mg5Zn4", "space_group": "Immm", "property": "optical response and colour of a metal", "method": {"name": "r²SCAN", "program": "dft", "known_error": "In our tests on 21 metals, its reflectance near 633 nm missed the measured one by 4 percentage points in the median, but by 19 to 28 in copper, TiN and AuAl₂, and in an earlier test by 38 in VN."}, "notes": ["The spectrum is that of independent particles, without local fields or spin–orbit coupling. The free electrons' damping isn't calculated, but taken as 0.1 eV. The transitions between bands are smeared by 0.1 eV, and their lifetimes, which would smooth peaks and dips, are left out.", "A reflectance is a flat surface's at normal incidence, and the colour is that of its mirror reflection in daylight. They and ε are means over polarisations. The film is free-standing and has that mean ε, and the sunlight is AM1.5G. The sphere is far smaller than the wavelength, and a value for a range is a mean over photon energy.", "The lowest plasmon is taken as the first energy at which ε₁ rises through zero with an ε₂ under 2, or under 5 if that zero is sharp. The strongest peak of energy loss can lie far higher. Over 8 eV ε₁ often grazes zero, so the plasmon can be many eV wide, and another zero could have counted. Its energy hasn't been tested against measurement."], "structure": {"cell": {"a": 5.853, "b": 8.694, "c": 9.452}, "sites": [["Ca", "4i", 0, 0, 0.2091], ["Mg", "2b", 0, 0.5, 0.5], ["Mg", "8n", 0.2495, 0.3087, 0], ["Zn", "8l", 0, 0.3461, 0.2541]], "relaxed_in": "r²SCAN", "starting_structure": "a calculated one from the Alexandria database"}, "values": {"unscreened_plasma_energy_of_free_electrons_eV": 4.68, "least_unscreened_plasma_energy_over_polarisations_eV": 4.11, "polarisation_of_plasmon_and_onset": "along c", "lowest_plasmon_eV": 11.2, "interband_onset_eV": null, "reflectance_percent": {"450 nm": 74, "550 nm": 77, "633 nm": 78, "650 nm": 78}, "permittivity_at_633_nm": {"ε1": -21, "ε2": 16}, "interband_ε2": {"0.5 eV": 116, "0.75 eV": 85, "1 eV": 61, "1.25 eV": 42, "1.5 eV": 26, "2 eV": 15, "3 eV": 6.2, "5 eV": 2.4}, "plasmonic_quality_−ε1/ε2_at_633_nm": 1.3, "colour_CIELAB": {"L*": 90, "a*": 0, "b*": 2, "C*": 2}, "sunlight_absorbed_by_an_opaque_piece_percent": 22, "daylight_through_a_10_nm_film_percent": 26, "width_of_hyperbolic_range_eV": 0.0, "absorption_of_a_small_sphere_in_water_um2_per_um3": {"400 to 700 nm": 14, "700 to 1350 nm": 2.7}, "mean_interband_ε2_from_800_to_2500_nm": 63}, "ground_state": {"method": "r²SCAN", "program": "dft", "energy_above_hull_meV_per_atom": 58, "magnetic_order": "none"}, "notes_on_the_results": {"notes": ["The free electrons' plasma energy is 4.68 eV (4.1 along a, 4.9 along b and 5.0 along c). The plasmon is given for light polarised along c, where the crystal conducts best. With the transitions between bands, the lowest plasmon lies at 11.20 eV, where that polarisation's ε₁ rises through zero and ε₂, with the free electrons' part, is 0.27.", "For light polarised along c, the ε₂ of the transitions between bands is already over 1 at 0.3 eV, the lowest energy that is looked at, so no onset is given. A clear window, in which it stays under 1 just above the plasmon, is looked for only where the plasmon lies under 5 eV.", "At 633 nm, depending on the polarisation, it reflects 80% along a, 75% along b and 80% along c, a contrast of 5 points.", "The absorption of a small sphere of it in water has no strong, clear peak between 0.5 and 5 eV, but rises to 219 μm² per μm³ by 5 eV. The sphere's plasmon needs ε₁ near −3.5 and a small ε₂."]}, "run_times": {"this_property": ["r²SCAN single point with independent-particle optics (11 atoms, 288 k-points, 144-point k-mesh for the optics, 140 bands, k·p interpolation between the k-points): 3.3 min on 4 vCPUs (Intel Xeon)."]}}